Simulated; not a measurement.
{"formula": "NH4In(C2O4)2·2H2O", "space_group": "P6_222", "property": "phonon spectrum", "method": {"name": "harmonic phonons by finite displacements in r²SCAN+rVV10", "program": "The DFT code for the forces and phonopy 4.13 for the interpolation, with our own scripts for the force constants and sums", "known_error": "In our tests of r²SCAN on insulators without moments, the highest optical frequency at Γ, without any longitudinal shift, was typically 1.3% from the measured one (91 crystals) and the entropy at 298 K 1.2% (62), with nine in ten within about 6 and 4%, but one soft polar mode was 30% too low."}, "notes": ["The force constants are from frozen waves at 4 distinct wavevectors, on a superlattice that is at least 17 Å across.", "The LO–TO splitting is from Born charges and ε∞ found by perturbation theory with r²SCAN.", "The optical frequencies at Γ are without the shift of the longitudinal modes.", "The sums over the modes are given whether or not the crystal survives to each temperature, and leave out anharmonicity and thermal expansion.", "An instability between the calculated wavevectors could be missed, as could a weak one to a uniform strain.", "The Debye temperature is that of a Debye spectrum with the same mean frequency, and can lie far from the usual one, which rests on the sound waves.", "The dispersion's lines are in the reciprocal axes of the conventional cell, and run from Γ up to the wave that doubles the primitive cell. A point with * is interpolated, which is least sure for the lowest branches, and can make a real mode imaginary. At ζ = 0 the longitudinal modes have their shift for that direction. Only the lowest and the highest modes are listed, and … stands for the rest.", "The remaining notes are on the crystal's structure and ground state.", "The gap in r²SCAN+rVV10 is typically 20 to 30% too narrow, by our tests."], "structure": {"cell": {"a": 8.958, "c": 11.408}, "sites": [["N", "3a", 0, 0, 0], ["H", "12k", 0.026, 0.1038, 0.281], ["H", "12k", 0.0997, 0.3585, 0.1787], ["In", "3c", 0.5, 0, 0], ["C", "6j", 0.2103, 0.4206, 0.5], ["C", "6j", 0.3099, 0.6198, 0.5], ["O", "6h", 0.2445, 0, 0.5], ["O", "12k", 0.0772, 0.3454, 0.5614], ["O", "12k", 0.2435, 0.5516, 0.7769]], "relaxed_in": "r²SCAN+rVV10", "starting_structure": "a calculated one from the Materials Project"}, "values": {"has_imaginary_modes": false, "highest_frequency_cm-1": 3641, "optical_frequencies_at_gamma_cm-1": [33, 34, 48, 54, 59, 59, 75, 75, 75, 75, 98, 101, 101, 103, 103, 105, 105, 107, 109, 113, 113, 127, 133, 133, 135, 138, 141, 141, 145, 146, 146, 150, 157, 159, 159, 174, 177, 177, 185, 185, 185, 185, 188, 188, 193, 199, 199, 202, 202, 204, 208, 208, 211, 213, 213, 213, 223, 223, 223, 223, 239, 239, 249, 253, 253, 254, 254, 270, 272, 300, 300, 300, 309, 316, 316, 327, 327, 351, 352, 384, 384, 428, 428, 431, 434, 442, 442, 454, 454, 462, 467, 470, 470, 471, 471, 478, 520, 520, 520, 530, 530, 535, 557, 557, 557, 562, 568, 568, 604, 611, 611, 619, 619, 627, 635, 635, 642, 647, 665, 665, 687, 688, 691, 691, 701, 701, 805, 805, 809, 812, 812, 813, 850, 851, 851, 851, 853, 853, 921, 924, 924, 926, 926, 930, 1358, 1358, 1361, 1367, 1374, 1374, 1424, 1424, 1428, 1480, 1481, 1481, 1483, 1483, 1487, 1493, 1493, 1498, 1502, 1526, 1526, 1609, 1611, 1611, 1621, 1627, 1634, 1636, 1636, 1643, 1643, 1644, 1644, 1656, 1682, 1682, 1685, 1685, 1707, 1711, 1747, 1747, 1765, 1765, 1798, 3251, 3251, 3261, 3284, 3284, 3289, 3294, 3312, 3319, 3319, 3323, 3323, 3556, 3560, 3560, 3563, 3563, 3567, 3610, 3611, 3611, 3623, 3623, 3629], "highest_longitudinal_frequency_at_gamma_cm-1": 3641, "frequencies_at_zone_boundary_cm-1": {"A": [21, 27, 27, 49, 52, 52, 62, 62, 65, 65, 69, 80, 80, 82, 82, 91, 94, 97, 114, 114, 118, 118, 118, 121, 122, 126, 126, 131, 131, 148, 148, 151, 155, 159, 164, 164, 164, 164, 174, 174, 180, 184, 188, 188, 188, 188, 188, 191, 191, 195, 195, 197, 206, 206, 208, 208, 210, 216, 216, 219, 221, 230, 231, 238, 247, 250, 251, 251, 258, 258, 266, 266, 276, 311, 311, 318, 322, 322, 329, 337, 337, 362, 362, 400, 427, 430, 430, 439, 439, 443, 444, 464, 464, 470, 471, 472, 472, 473, 473, 519, 520, 520, 528, 533, 533, 556, 560, 560, 565, 565, 568, 606, 606, 613, 616, 624, 624, 633, 642, 642, 664, 664, 670, 686, 692, 692, 693, 693, 705, 804, 808, 808, 812, 813, 813, 850, 850, 851, 852, 852, 853, 922, 922, 925, 925, 929, 929, 1357, 1360, 1360, 1369, 1369, 1377, 1425, 1425, 1426, 1480, 1480, 1481, 1482, 1486, 1486, 1488, 1499, 1499, 1511, 1511, 1534, 1610, 1611, 1611, 1630, 1630, 1630, 1630, 1640, 1640, 1640, 1643, 1646, 1679, 1682, 1692, 1692, 1699, 1699, 1730, 1730, 1752, 1754, 1787, 1787, 3247, 3257, 3257, 3282, 3290, 3290, 3310, 3310, 3316, 3316, 3323, 3326, 3557, 3557, 3561, 3562, 3566, 3566, 3611, 3611, 3611, 3621, 3627, 3627], "L": [26, 43, 46, 52, 56, 58, 63, 67, 68, 76, 76, 81, 83, 87, 89, 90, 96, 105, 108, 111, 111, 112, 121, 121, 122, 128, 128, 128, 132, 135, 140, 141, 154, 155, 158, 160, 169, 171, 173, 174, 176, 179, 181, 181, 186, 186, 189, 194, 195, 198, 200, 200, 203, 205, 211, 217, 218, 220, 221, 222, 228, 231, 232, 236, 237, 241, 248, 254, 258, 258, 267, 270, 288, 291, 305, 311, 314, 317, 324, 332, 345, 361, 362, 401, 427, 430, 431, 434, 439, 441, 443, 465, 466, 469, 471, 471, 472, 474, 476, 523, 526, 526, 526, 528, 530, 555, 559, 560, 563, 565, 570, 606, 613, 614, 614, 617, 623, 630, 634, 638, 658, 661, 668, 685, 688, 691, 693, 698, 702, 807, 809, 812, 812, 813, 820, 850, 851, 851, 851, 852, 852, 922, 924, 925, 926, 926, 928, 1358, 1363, 1364, 1367, 1369, 1381, 1426, 1426, 1428, 1480, 1482, 1482, 1482, 1484, 1486, 1489, 1501, 1501, 1508, 1508, 1533, 1605, 1609, 1611, 1630, 1636, 1636, 1639, 1644, 1649, 1655, 1655, 1660, 1660, 1665, 1666, 1693, 1701, 1711, 1716, 1737, 1743, 1752, 1786, 1786, 3248, 3257, 3257, 3282, 3290, 3290, 3300, 3301, 3319, 3320, 3322, 3333, 3558, 3559, 3562, 3563, 3566, 3568, 3610, 3610, 3611, 3625, 3634, 3637], "M": [31, 40, 40, 49, 49, 54, 67, 69, 75, 76, 77, 78, 85, 87, 91, 98, 99, 102, 104, 107, 107, 109, 110, 117, 118, 120, 127, 132, 135, 136, 144, 152, 155, 156, 158, 160, 160, 164, 172, 174, 177, 178, 185, 188, 189, 194, 195, 196, 198, 199, 201, 204, 208, 208, 209, 209, 216, 216, 218, 218, 226, 228, 229, 235, 238, 240, 250, 252, 257, 261, 268, 274, 278, 301, 309, 311, 314, 314, 331, 337, 338, 352, 384, 385, 427, 432, 432, 433, 439, 441, 453, 455, 466, 468, 470, 472, 472, 473, 478, 523, 525, 526, 526, 528, 531, 555, 558, 560, 561, 565, 576, 607, 611, 611, 618, 618, 622, 629, 635, 637, 652, 655, 672, 685, 686, 693, 695, 697, 702, 807, 809, 812, 812, 813, 821, 850, 850, 851, 852, 852, 852, 922, 924, 924, 926, 927, 928, 1358, 1364, 1364, 1365, 1369, 1383, 1424, 1425, 1429, 1480, 1481, 1481, 1483, 1484, 1486, 1493, 1497, 1498, 1502, 1525, 1526, 1606, 1606, 1610, 1628, 1635, 1636, 1638, 1641, 1647, 1649, 1658, 1659, 1664, 1666, 1679, 1692, 1695, 1709, 1720, 1737, 1744, 1764, 1764, 1798, 3251, 3251, 3261, 3284, 3285, 3290, 3294, 3313, 3315, 3316, 3325, 3335, 3558, 3558, 3561, 3564, 3565, 3569, 3610, 3610, 3611, 3625, 3635, 3638]}, "dispersion_cm-1": {"(ζ, 0, 0)": {"ζ = 0": [0, 0, 0, 33, 34, 48, 54, 59, 62, 75, 75, 75, 77, 98, 101, 101, 103, 103, 105, 105, 107, "…", 3610, 3611, 3611, 3623, 3629, 3641], "ζ = 1/4*": [20, 26, 39, 41, 50, 50, 54, 65, 66, 73, 76, 80, 84, 89, 93, "…", 3568, 3610, 3610, 3610, 3624, 3632, 3640], "ζ = 1/2": [31, 40, 40, 49, 49, 54, 67, 69, 75, 76, 77, 78, 85, 87, 91, "…", 3610, 3610, 3611, 3625, 3635, 3638]}, "(ζ, ζ, 0)": {"ζ = 0": [0, 0, 0, 33, 34, 48, 54, 59, 62, 75, 75, 75, 77, 98, 101, 101, 103, 103, 105, 105, 107, "…", 3610, 3611, 3611, 3623, 3629, 3641], "ζ = 1/3*": [29, 41, 46, 46, 49, 63, 63, 69, 69, 79, 79, 83, 83, 88, 90, 97, 98, 102, 102, 108, 108, 111, 111, "…", 3565, 3565, 3569, 3610, 3610, 3610, 3626, 3636, 3636], "ζ = 1/2": [31, 40, 40, 49, 49, 54, 67, 69, 75, 76, 77, 78, 85, 87, 91, "…", 3610, 3610, 3611, 3625, 3635, 3638]}, "(0, 0, ζ)": {"ζ = 0": [0, 0, 0, 34, 34, 52, 54, 59, 59, 75, 75, 75, 75, 101, 101, 103, 103, 105, 105, 107, 109, 111, 113, 113, "…", 3563, 3563, 3567, 3611, 3611, 3611, 3623, 3623, 3629], "ζ = 1/4*": [15, 16, 32, 35, 41, 54, 58, 59, 61, 64, 69, 82, 85, 87, 91, "…", 3611, 3611, 3622, 3625, 3629], "ζ = 1/2": [21, 27, 27, 49, 52, 52, 62, 62, 65, 65, 69, 80, 80, 82, 82, 91, 94, 97, 114, 114, 118, 118, 118, "…", 3566, 3566, 3611, 3611, 3611, 3621, 3627, 3627]}}, "density_of_states": {"bin_width_cm-1": 200, "percent_of_modes": [23, 15, 13, 8, 8, 0, 3, 7, 11, 0, 0, 0, 0, 0, 0, 0, 6, 3, 3]}, "mean_frequency_cm-1": 968, "mean_frequency_by_element_cm-1": {"N": 614, "H": 1715, "In": 164, "C": 974, "O": 484}, "debye_temperature_of_the_mean_frequency_K": 1857, "widest_gap_cm-1": 1449, "branch_groups": [{"branches": 84, "range_cm-1": [0, 401], "kinetic_energy_percent": {"O": 62, "H": 12, "In": 11}}, {"branches": 15, "range_cm-1": [427, 478], "kinetic_energy_percent": {"O": 51, "C": 27, "H": 21}}, {"branches": 6, "range_cm-1": [519, 535], "kinetic_energy_percent": {"O": 86}}, {"branches": 6, "range_cm-1": [555, 578], "kinetic_energy_percent": {"H": 89}}, {"branches": 12, "range_cm-1": [604, 673], "kinetic_energy_percent": {"H": 46, "O": 44, "C": 10}}, {"branches": 6, "range_cm-1": [685, 705], "kinetic_energy_percent": {"H": 97}}, {"branches": 6, "range_cm-1": [804, 821], "kinetic_energy_percent": {"O": 74, "C": 24}}, {"branches": 6, "range_cm-1": [850, 853], "kinetic_energy_percent": {"C": 88, "O": 11}}, {"branches": 6, "range_cm-1": [921, 930], "kinetic_energy_percent": {"O": 73, "C": 26}}, {"branches": 6, "range_cm-1": [1357, 1383], "kinetic_energy_percent": {"O": 55, "C": 44}}, {"branches": 3, "range_cm-1": [1424, 1429], "kinetic_energy_percent": {"H": 87, "N": 11}}, {"branches": 12, "range_cm-1": [1480, 1534], "kinetic_energy_percent": {"H": 43, "C": 31, "O": 19}}, {"branches": 3, "range_cm-1": [1605, 1612], "kinetic_energy_percent": {"H": 76, "C": 13, "O": 10}}, {"branches": 21, "range_cm-1": [1621, 1798], "kinetic_energy_percent": {"H": 44, "C": 39, "O": 16}}, {"branches": 3, "range_cm-1": [3247, 3261], "kinetic_energy_percent": {"H": 100}}, {"branches": 9, "range_cm-1": [3282, 3335], "kinetic_energy_percent": {"H": 91}}, {"branches": 6, "range_cm-1": [3556, 3569], "kinetic_energy_percent": {"H": 96}}, {"branches": 3, "range_cm-1": [3610, 3611], "kinetic_energy_percent": {"H": 92}}, {"branches": 3, "range_cm-1": [3621, 3641], "kinetic_energy_percent": {"H": 92}}], "zero_point_energy_meV_per_atom": 180.0, "vibrational_free_energy_meV_per_atom": {"50 K": 180, "100 K": 178, "200 K": 171, "298 K": 158, "600 K": 96, "1000 K": -29}, "vibrational_entropy_J_per_K_mol_atoms": {"50 K": 1.5, "100 K": 4.4, "200 K": 9.9, "298 K": 14.4, "600 K": 24.9, "1000 K": 34.6}, "isochoric_heat_capacity_J_per_K_mol_atoms": {"50 K": 2.6, "100 K": 5.9, "200 K": 10.1, "298 K": 12.7, "600 K": 17.3, "1000 K": 20.3}, "isochoric_specific_heat_at_298_K_J_per_g_K": 0.884, "mean_on_site_force_constant_N_per_m": {"N": 1036, "H": 269, "In": 249, "C": 894, "O": 468}, "rms_displacement_along_one_axis_at_298_K_Å": {"N": 0.207, "H": 0.251, "In": 0.117, "C": 0.128, "O": 0.162}, "rms_displacement_along_one_axis_at_0_K_Å": {"N": 0.089, "H": 0.157, "In": 0.039, "C": 0.058, "O": 0.073}, "rms_displacement_by_axis_at_298_K_Å": {"N": {"c": 0.208, "perpendicular to c": 0.207}, "H": {"c": 0.258, "perpendicular to c": 0.247}, "In": {"c": 0.126, "perpendicular to c": 0.112}, "C": {"c": 0.134, "perpendicular to c": 0.124}, "O": {"c": 0.188, "perpendicular to c": 0.147}}}, "ground_state": {"method": "r²SCAN+rVV10", "program": "dft", "energy_above_hull_meV_per_atom": 42, "magnetic_order": "none"}, "notes_on_the_results": {"notes": ["The zone's boundary is listed only where a wave doubles the cell. The softest mode there has 47% of its kinetic energy on O, 32% on In and 14% on C, and moves the atoms mostly perpendicular to c."]}, "run_times": {"this_property": ["r²SCAN+rVV10 single point, 171 runs: from 13 s (72 atoms, 24 k-points) to 2.0 min (144 atoms, 12 k-points) on 16 vCPUs, summing to 2.5 h.", "r²SCAN DFPT permittivity and Born charges with their ground state (72 atoms, 18 k-points, further k-points of its own for the field's response): 48 s on 16 vCPUs (Intel Xeon).", "phonopy, phonon spectrum and thermal properties from given force constants (72 atoms): 31 s on 4 vCPUs (Intel Xeon).", "phonopy, phonon density of states from given force constants (72 atoms): 5 s on 4 vCPUs (Intel Xeon).", "phonopy, phonon dispersion from given force constants (72 atoms): 4 s on 4 vCPUs (Intel Xeon).", "Together these used 41 vCPU-hours."]}}